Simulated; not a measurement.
{"formula": "NbNi2Ru", "space_group": "P4/mmm", "property": "orbital make-up of the electronic states", "method": {"name": "r²SCAN, with Löwdin's projections of the states", "program": "our DFT code", "known_error": "In our tests on 61 crystals, our DFT code and VASP agreed within 0.05 eV on a centre and 1 point on a share nine times in ten, but another choice of orbitals often changes a share by 10 to 60% of itself, and typically moves a centre by 0.1 eV, or by 0.3 for an early metal's d and 0.7 for a metal's p."}, "notes": ["Our DFT code projects the states on free atoms' orbitals, made orthogonal by Löwdin's method, and our own script averages over energy, so counts and shares are approximate.", "A shell's centre is the mean energy of the middle 80% of its filled states, over all its element's atoms, and its marks are the means around their 10% and 90% points. Its count includes its share of the bonds, so a formally empty shell has one too.", "Energies are from the Fermi level, and states are counted down to −12 eV, or −17 for Nb 4d. A shell may have gaps between its marks, so its centre is a mean and needn't be a level. Weight in a distant band can pull a mark far out, and the centre too.", "Densities of states are of both spins, and are converged to about 5%, except beside narrow peaks and in dips. Those at the Fermi level are averaged over about 0.1 eV, so beside a steep edge they take in its tail.", "The rest of the states lies in shells that aren't named, such as most elements' outer s, or in no orbital, as between the atoms. Most metals' empty p shells aren't projected on, so their neighbours' counts and shares take in part of that weight."], "caution": "The crystal's structure or ground state is in some doubt; see the notes after the results.", "values": {"filled_shells": {"Nb 4d": {"electrons_per_atom": 4.2, "centre_eV": -3.33, "lower_mark_eV": -5.3, "upper_mark_eV": -1.1}, "Ni 3d": {"electrons_per_atom": 8.8, "centre_eV": -2.18, "lower_mark_eV": -3.9, "upper_mark_eV": -0.9}, "Ru 4d": {"electrons_per_atom": 7.4, "centre_eV": -2.83, "lower_mark_eV": -5.0, "upper_mark_eV": -0.6}}, "states_at_the_fermi_level_per_eV_per_atom": 0.65, "mean_states_per_eV_per_atom_in_ranges_from_the_fermi_level": {"−1.5 to 0 eV": 1.29, "−0.3 to 0 eV": 0.74, "0 to 0.3 eV": 0.58, "0 to 1.5 eV": 0.65}, "shares_at_the_fermi_level_percent": {"Ni 3d": 62, "Ru 4d": 23, "Nb 4d": 9, "the rest": 6}, "states_at_the_fermi_level_per_eV_per_atom_of_its_element": {"Nb 4d": 0.22, "Ni 3d": 0.8, "Ru 4d": 0.6}}, "structure": {"cell": {"a": 3.666, "c": 3.841}, "sites": [["Nb", "1a", 0, 0, 0], ["Ni", "2e", 0, 0.5, 0.5], ["Ru", "1c", 0.5, 0.5, 0]], "relaxed_in": "r²SCAN", "starting_structure": "a calculated one from the Alexandria database"}, "ground_state": {"method": "r²SCAN", "program": "our DFT code", "energy_above_hull_meV_per_atom": 0, "magnetic_order": "ferromagnetic"}, "notes_on_the_results": {"notes": ["Within 1.5 eV of the Fermi level the density of states, per eV and atom and averaged over about 0.1 eV, is highest (2.10) at −1.35 eV. Within 1.5 eV of the Fermi level it is lowest (0.18) at +0.45 eV.", "The remaining notes are on the crystal's structure and ground state.", "DFT often gives a metal weak moments that the real one lacks, so this one's may not be real."]}, "run_times": {"this_property": ["Our DFT code, r²SCAN single point with density of states (4 atoms, 900 k-points, 5,508-point k-mesh for the density of states, spin-polarised): 57 s on 4 vCPUs (AMD EPYC)."]}}